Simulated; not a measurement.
{"formula": "SnTe", "space_group": "Fm-3m", "property": "relaxed structure and formation energy", "method": {"name": "r²SCAN+rVV10", "program": "our DFT code", "known_error": "On compounds with a large volume per atom in our tests, it missed measured formation enthalpies by 0.06 eV per atom and volumes by 1.7% on average. Its competing phases and elements may have used one too. Put on one zero, their energies agreed within 0.13 meV per atom in nine of ten, but about one magnetic run in fifty ended in another state."}, "notes": ["A learned potential took the relaxation's first steps, and DFT finished it. No distortion of lower symmetry was looked for, except any that an order of spins or orbitals brings, so the crystal may be unstable against one.", "The values with spin–orbit coupling rest on a further run, with no atom moved. All the others leave it out. In our tests on six compounds, our DFT code and VASP differed by 0.01 eV per atom on average in the coupling's effect on the formation energy.", "The hull is built from a list of measured and predicted phases of these elements, in the same method. Most of those were relaxed by a learned potential and then loosely by DFT, which in a few left the potential's cell as it was.", "The formation energy is relative to grey Sn and trigonal Te.", "Its two gaps alone don't show whether spin–orbit coupling has inverted the bands."], "caution": "Some of these results are doubtful; see the notes after them.", "values": {"formation_energy_eV_per_atom": -0.283, "energy_above_hull_meV_per_atom": 0, "cohesive_energy_eV_per_atom": 3.27, "band_gap_eV": 0.0, "states_at_fermi_level_per_eV_per_atom": 0.002, "unenhanced_sommerfeld_coefficient_mJ_per_K2_per_mol_of_atoms": 0.006, "density_g_per_cm3": 6.46, "volume_Å3_per_atom": 31.68, "magnetic_order": "none", "formation_energy_with_spin_orbit_eV_per_atom": -0.27, "band_gap_with_spin_orbit_eV": 0.16, "dimensions_of_bonding": 3, "is_polar": false, "nearest_neighbours_Å": {"Sn–Te": 3.16}, "neighbours": {"Sn": "6 Te at 3.16 Å [SnTe₆ octahedron]", "Te": "6 Sn at 3.16 Å"}, "lowest_mixture_of_other_formulas": [{"formula": "Sn7Te8", "space_group": "R3m", "share_of_atoms": 0.938, "formation_energy_eV_per_atom": -0.26, "structure_is_from": "our own calculations"}, {"formula": "Sn", "share_of_atoms": 0.062}], "energy_above_that_mixture_meV_per_atom": -39}, "measured": ["Measured at an unlisted temperature: a = 6.320 Å (Russian Journal of Inorganic Chemistry 31, 729, 1986; COD 4031692). The relaxed volume is 0.4% larger.", "The measured enthalpy of formation is −0.314 ± 0.043 eV per atom, at 298 K, by mass spectrometry of the vapour, taken here to be of the form with space group Fm-3m (Colin and Drowart, WADD Technical Report 60-782, Part XVII, 1964).", "The measured band gap is about 0.18 eV, at 300 K, taken here to be of the form with space group Fm-3m (quoted by Nan et al., ACS Applied Materials & Interfaces, 2023).", "The measured topological class is that of a topological crystalline insulator, at 30 and 130 K, by angle-resolved photoemission, on a single crystal (Tanaka et al., arXiv:1206.5399, 2012).", "The measured bulk modulus is 37.8 GPa, from the elastic constants (quoted by Toher et al., arXiv:1611.05714, 2016).", "The measured isotropic shear modulus is 20.8 GPa, from the elastic constants (quoted by Toher et al., arXiv:1611.05714, 2016).", "The measured isotropic Poisson's ratio is 0.267, from the elastic constants (quoted by Toher et al., arXiv:1611.05714, 2016).", "The measured melting point is 1079 K (quoted by Seko et al., arXiv:1310.1546, 2013).", "The measured thermal conductivity of the lattice is 3.78 W/(m K), after subtracting an estimated electronic part of 5.34 W/(m K), at 323 K, by laser flash, on a polycrystal (Aminzare et al., Sustainable Energy & Fuels, 2018).", "The measured electronic permittivity is 45 (quoted by Sihi and Pandey, arXiv:2008.05694, 2020).", "A measured enthalpy of formation is usually for about 298 K, and from the elements in their standard states. It includes zero-point motion and the heat that the compound and its elements take up from 0 K, which a calculated formation energy leaves out.", "A measured gap includes the effects of vibrations and of spin–orbit coupling, which usually narrow it, and an optical one is lower again by the exciton's binding. Where the gap is indirect, a value that isn't said to be direct or indirect may be the lowest direct gap.", "Measured: band gap 0.2 eV.", "Measured: band gap 0.3 eV (NaCl type).", "Measured: cohesive energy 568 kJ/mol (heats of formation).", "Measured: cohesive energy 568 kJ/mol, or 2.94 eV per atom (heats of formation).", "Measured: density 6.445 g/cm³ (single crystal, 300 K).", "Measured: density 6.5 g/cm³ (cubic, 298 K).", "Measured: density 6.45 g/cm³ (298 K).", "Measured: formation enthalpy -60.67 kJ/mol.", "Measured: formation enthalpy -61 kJ/mol (cubic).", "Measured: formation enthalpy -61.2 kJ/mol, or -0.317 eV/atom (NaCl structure (B1), 298 K).", "Measured: volume 31.11 Å³/atom (diffraction).", "Measured: volume 31.55 Å³/atom (diffraction)."], "structure": {"cell": {"a": 6.328}, "sites": [["Sn", "4a", 0, 0, 0], ["Te", "4b", 0.5, 0.5, 0.5]], "relaxed_in": "r²SCAN+rVV10", "before_relaxation": {"source": "a measured one from the Crystallography Open Database", "space_group": "Fm-3m", "cell": {"a": 6.32}, "sites": [["Sn", "4a", 0, 0, 0], ["Te", "4b", 0.5, 0.5, 0.5]]}}, "notes_on_the_results": {"notes": ["The states at the Fermi level are averaged over about 0.1 eV. The mesh of k-points doesn't resolve so few, so they and the Sommerfeld coefficient are only rough.", "Through its 6 Te, Sn shares edges with 12 Sn, and corners with 6 Sn (Sn–Te–Sn 180°).", "Another structure of this formula, one built by analogy with a form of GeTe, in space group R3m, is level with the crystal, and its volume is about 2% larger.", "The relaxed crystal is itself among the listed phases, one from the Materials Project, and the Materials Project or the COD lists a sample in its space group.", "No moments survive from a start with parallel spins.", "Any gap is under 0.05 eV, as the valence and conduction bands touch or nearly do.", "Its bands, in r²SCAN+rVV10, touch or overlap only slightly, and that functional can close a real gap."]}, "run_times": {"relaxation_and_ground_state": ["Our DFT code, r²SCAN+rVV10 single point, 2 runs (2 atoms): 4 s (5×5×5 k-mesh, spin-polarised) and 4 s (9×9×9 k-mesh) on 4 vCPUs (AMD EPYC).", "Our DFT code, r²SCAN+rVV10 relaxation (2 atoms, 7×7×7 k-mesh, 4 steps): 5 s on 4 vCPUs (AMD EPYC).", "Our DFT code, r²SCAN+rVV10 single point with band energies, 3 runs (2 atoms, 7×7×7 k-mesh): from 4 s (bands at 11 k-points) to 7 s (bands at 377 k-points) on 4 vCPUs (AMD EPYC), summing to 16 s.", "Our DFT code, r²SCAN+rVV10 single point with density of states (2 atoms, 13×13×13 k-mesh): 5 s on 4 vCPUs (AMD EPYC).", "Our DFT code, r²SCAN+rVV10+SOC single point with density of states (2 atoms, 13×13×13 k-mesh): 10 s on 16 vCPUs (AMD EPYC).", "Our DFT code, r²SCAN+rVV10+SOC single point with band energies (2 atoms, 13×13×13 k-mesh, bands at 9 k-points): 10 s on 4 vCPUs (AMD EPYC).", "Our DFT code, r²SCAN+rVV10+SOC single point with band energies (2 atoms, 13×13×13 k-mesh, with a search for the band edges over many further k-points): 6 s on 16 vCPUs (AMD EPYC).", "Together these used 7.2 vCPU-minutes."]}}